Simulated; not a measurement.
{"formula": "NiPS3", "space_group": "C2/m", "property": "relaxed structure and ground state", "method": {"name": "LAK", "program": "VASP 6.6.1", "in_general": "The crystal is relaxed with density functional theory in VASP, a plane-wave PAW code, using LAK, a meta-GGA functional, with spin. DFT starts from a learned potential's guess (PET-MAD or PET-OMat) where that lies near the starting structure, and from the starting structure too where the guess goes far. A few collinear magnetic orders are tried wherever a moment survives, and the relaxation keeps the starting symmetry unless such an order lowers it. All this is at 0 K, for perfectly ordered crystals, without zero-point energy, spin–orbit coupling, a Hubbard U or long-range dispersion forces. VASP gives the energies, forces and stresses, and our own optimiser moves the atoms and the cell, with the stress corrected for the finite cutoff."}, "values": {"volume_Å3_per_atom": 19.98, "density_g_per_cm3": 3.09, "formation_energy_eV_per_atom": -0.485, "band_gap_eV": 2.03, "least_direct_gap_eV": 2.11, "magnetic_order": "antiferromagnetic", "net_spin_moment_μB_per_formula_unit": 0.0, "largest_atomic_spin_moment_μB": 1.52}, "structure": {"cell": {"a": 5.923, "b": 10.26, "c": 6.874, "beta": 106.98}, "sites": [["Ni", "4g", 0, 0.1681, 0], ["P", "4i", 0.4437, 0, 0.8347], ["S", "4i", 0.2458, 0, 0.236], ["S", "8j", 0.2472, 0.333, 0.2372]], "relaxed_in": "LAK", "starting_structure": "a calculated one from the Materials Project", "before_relaxation": {"space_group": "C2/m", "cell": {"a": 5.82, "b": 10.084, "c": 6.896, "beta": 106.22}, "sites": [["Ni", "4g", 0, 0.1669, 0], ["P", "4i", 0.4448, 0, 0.8351], ["S", "4i", 0.2305, 0, 0.2293], ["S", "8j", 0.2492, 0.3271, 0.2292]]}}, "notes_on_the_results": {"notes": ["Relaxed NiPS₃: space group C2/m, 10 atoms in the primitive cell, 19.98 Å³ per atom, 3.09 g/cm³", "Neighbours: Ni has 6 S (2 at 2.50 and 4 at 2.52 Å) [NiS₆ octahedron, angles 85 to 95°]. P has 3 S at 2.03 Å and 1 P at 2.17 Å. S1 has 1 P at 2.03 Å and 2 Ni at 2.52 Å. S2 has 1 P at 2.03 Å and 2 Ni at 2.50 and 2.52 Å. The shortest Ni–Ni distance is 3.41 Å.", "The strongest bonds, judged by their lengths, form layers, and the shortest contact between those is P–S at 3.94 Å.", "Formation energy: −0.485 eV per atom, from ferromagnetic fcc Ni (space group Fm-3m), black P (space group Cmce; measured enthalpies usually start from red P or else from white P, which lies higher) and orthorhombic S₈ (space group Fddd).", "Magnetism: antiferromagnetic, with no net moment. Spins are opposed in half of the Ni–Ni pairs at 3.41 Å and in none at 3.45 Å. The spins form (110) layers 1.7 to 3.3 Å apart, two up and two down. The moments within atomic spheres, whose radii are about 0.4 of each atom's shortest bond and so grow with it, are Ni ±1.52; S1 ±0.06; S2 ±0.07 and 0.00 μB.", "This is the lowest state found from 13 collinear starts. On the structure relaxed from parallel spins, rougher runs with fewer k-points give the states these energies in meV per Ni, by the share of Ni–Ni pairs that are opposed: this order (half at 3.41 Å, none at 3.45 Å, all at 6.82 Å and half at 6.86 Å), −37; half at 3.41 Å, none at 3.45 Å, all at 6.82 Å and 5/6 at 6.86 Å, −35; none at 3.41 Å, all at 3.45 Å, all at 6.82 Å and 1/3 at 6.86 Å, −35; none at 3.41 Å, all at 3.45 Å, all at 6.82 Å and all at 6.86 Å, −33; all at 3.41 Å, all at 3.45 Å, all at 6.82 Å and 2/3 at 6.86 Å, −29; parallel, 0. With each relaxed and with the full k-points, this state lies 35 meV per Ni below parallel spins. The list leaves out further states, from −2.0 up.", "Band gap (LAK): 2.03 eV, indirect. The least direct gap is 2.11 eV. That is in the zone of the magnetic cell, which is twice as large as the crystal's primitive cell and folds its bands."]}, "run_times": {"this_calculation": ["VASP, LAK single point, 13 runs (light settings): from 92 s (10 atoms, 3×3×3 k-mesh) to 11 min (20 atoms, 12 k-points, spin-polarised) on 4 vCPUs (AMD EPYC), summing to 84 min.", "VASP, LAK single point, 4 runs (20 atoms, 18 k-points, spin-polarised, light settings): 3.5 to 5.5 min each on 16 vCPUs, summing to 18 min.", "The learned potential PET-OMat, finite-difference Hessian to precondition DFT's relaxation, 4 runs: from 8 s (10 atoms) to 11 s (20 atoms) on 4 vCPUs (AMD EPYC), summing to 40 s.", "VASP, LAK relaxation, 3 runs (spin-polarised): from 10 min (10 atoms, 100 k-points, 3 steps) to 46 min (20 atoms, 18 k-points, 10 steps) on 16 vCPUs, summing to 76 min.", "VASP, LAK relaxation (20 atoms, 60 k-points, spin-polarised, 3 steps): 15 min on 32 vCPUs (Intel Xeon).", "VASP, LAK single point with band energies (20 atoms, 60 k-points, bands at 186 k-points, spin-polarised): 52 min on 32 vCPUs (AMD EPYC).", "Together these used 67 vCPU-hours."]}}